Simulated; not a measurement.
{"formula": "WO(Se2O5)(SeO3)", "space_group": "Cc", "property": "orbital make-up of the electronic states", "method": {"name": "r²SCAN+rVV10, with Löwdin's projections of the states", "program": "our DFT code", "known_error": "In our tests on 61 crystals, our DFT code and VASP agreed within 0.05 eV on a centre and 1 point on a share nine times in ten, but another choice of orbitals often changes a share by 10 to 60% of itself, and typically moves a centre by 0.1 eV, or by 0.3 for an early metal's d and 0.7 for a metal's p."}, "notes": ["Our DFT code projects the states on free atoms' orbitals, made orthogonal by Löwdin's method, and our own script averages over energy, so counts and shares are approximate.", "A shell's centre is the mean energy of the middle 80% of its filled states, over all its element's atoms, and its marks are the means around their 10% and 90% points. Its count includes its share of the bonds, so a formally empty shell has one too.", "What a shell has below the lowest energy that is counted, as in the 2s bands of N, O and F, is left out, so its count can be short.", "Energies are from the valence-band top, and states are counted down to −12 eV. A shell may have gaps between its marks, so its centre is a mean and needn't be a level. Weight in a distant band can pull a mark far out, and the centre too.", "The shares of the highest filled and the lowest empty state are means over any states that are degenerate with them. Those within 0.3 eV can differ, since a flatter band nearby can outweigh that state.", "The rest of the states lies in shells that aren't named, such as most elements' outer s, or in no orbital, as between the atoms. Most metals' empty p shells aren't projected on, so their neighbours' counts and shares take in part of that weight.", "These states are calculated without spin–orbit coupling, which would split Se 4p and W 5d.", "The remaining notes are on the crystal's structure and ground state.", "The gap in r²SCAN+rVV10 is typically 20 to 30% too narrow, by our tests."], "structure": {"cell": {"a": 13.913, "b": 6.462, "c": 9.229, "beta": 115.97}, "sites": [["W", "4a", 0, 0.2431, 0], ["Se", "4a", 0.1051, 0.1721, 0.3981], ["Se", "4a", 0.2577, 0.442, 0.8301], ["Se", "4a", 0.3685, 0.0932, 0.1154], ["O", "4a", -0.0046, 0.1898, 0.1985], ["O", "4a", 0.0242, 0.0412, 0.4697], ["O", "4a", 0.1313, 0.3199, 0.0805], ["O", "4a", 0.179, 0.0062, 0.8753], ["O", "4a", 0.2829, 0.291, 0.7115], ["O", "4a", 0.3426, 0.3411, 0.0447], ["O", "4a", 0.3391, 0.3466, 0.3734], ["O", "4a", 0.4329, 0.0146, 0.0028], ["O", "4a", 0.483, 0.1589, 0.2875]], "relaxed_in": "r²SCAN+rVV10", "starting_structure": "a calculated one from the Alexandria database"}, "values": {"filled_shells": {"W 5d": {"electrons_per_atom": 3.1, "centre_eV": -4.58, "lower_mark_eV": -7.2, "upper_mark_eV": -2.3}, "Se 4p": {"electrons_per_atom": 2.1, "centre_eV": -4.85, "lower_mark_eV": -7.2, "upper_mark_eV": -1.4}, "O 2p": {"electrons_per_atom": 4.7, "centre_eV": -2.79, "lower_mark_eV": -6.4, "upper_mark_eV": -0.7}}, "shares_within_0.3_eV_of_the_valence_band_top_percent": {"O 2p": 79, "Se 4p": 8, "W 5d": 1, "the rest": 12}, "shares_within_0.3_eV_of_the_conduction_band_bottom_percent": {"W 5d": 59, "O 2p": 24, "Se 4p": 10, "the rest": 7}, "shares_of_the_highest_filled_state_percent": {"O 2p": 77, "Se 4p": 8, "W 5d": 1, "the rest": 14}, "shares_of_the_lowest_empty_state_percent": {"W 5d": 60, "O 2p": 21, "Se 4p": 11, "the rest": 8}}, "ground_state": {"method": "r²SCAN+rVV10", "program": "our DFT code", "energy_above_hull_meV_per_atom": 62, "magnetic_order": "none"}, "run_times": {"this_property": ["Our DFT code, r²SCAN+rVV10 single point with density of states (26 atoms, 75 k-points, 700-point k-mesh for the density of states): 2.0 min on 16 vCPUs (AMD EPYC)."]}}